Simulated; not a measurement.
{"formula": "P", "space_group": "Pmna", "property": "Bader charges", "method": {"name": "r²SCAN+rVV10, with Bader's analysis of the density", "program": "our DFT code", "known_error": "In our tests on over 100 crystals, our DFT code's and VASP's mean charges of an element differed by 0.01 e in the median, and by about 0.3 e at most, in perchlorates, where our DFT code's match a calculation with all the electrons."}, "notes": ["A Bader charge is not an oxidation state: in a salt it's usually smaller, and in an alloy it also counts how the atoms share the space.", "Our own script averages the atoms' charges, and gives any maximum of the density on a bond between two like atoms of a non-metal or metalloid to those atoms.", "Electrons between the atoms, as in an electride, count as an atom's unless the density has a maximum there."], "caution": "The crystal's structure or ground state is in some doubt; see the notes after the results.", "values": {"mean_charges_e": {"P": 0.0}, "mean_basin_volumes_Å3": {"P": 20.9}}, "structure": {"cell": {"a": 3.294, "b": 5.676, "c": 4.47}, "sites": [["P", "4h", 0, 0.1871, 0.0852]], "relaxed_in": "r²SCAN+rVV10", "starting_structure": "a calculated one from the Alexandria database"}, "ground_state": {"method": "r²SCAN+rVV10", "program": "our DFT code", "energy_above_hull_meV_per_atom": 29, "magnetic_order": "none"}, "notes_on_the_results": {"notes": ["The remaining notes are on the crystal's structure and ground state.", "The crystal lies 29 meV per atom above another structure of this formula, in space group P2/c.", "The ground state's bands, in r²SCAN+rVV10, touch or overlap only slightly, and that functional can close a real gap."]}, "run_times": {"this_property": ["Our DFT code, r²SCAN+rVV10 single point with Bader charges (4 atoms, 450 k-points): 8 s on 4 vCPUs (AMD EPYC)."]}}